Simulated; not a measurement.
{"title": "The residual resistivity of amorphous Ru65B35", "composition, at.%": {"Ru": 65.0, "B": 35.0}, "series": ["The residual resistivity of amorphous Ru–B"], "method": "The Kubo–Greenwood formula, summed by our own script on the levels and velocities of plane-wave PAW DFT in VASP 6.6.1, in r²SCAN, PBEsol and LDA, all on structures that PBEsol relaxed at 520 eV on 2×2×2 k-points. Each method has one self-consistent run on each cell, on 8 other inequivalent k-points, at 400 eV, with a Gaussian smearing of 0.1 eV and the PBE PAW datasets B and Ru. The runs have no spin, and no moments were tried. A periodic cell conducts perfectly by itself, so each one's conductivity, as a mean over directions, was summed with an added scattering rate η of 0.1 to 0.5 eV (a Lorentzian's half width), and fitted to 1/(ρ + aη) + cη. The result is the cells' mean ρ, and the extrapolation is our own. The atoms are at rest, so it leaves out phonons, as well as grain boundaries, surfaces, spin–orbit coupling and localisation beyond the cell.", "structures found by": "Three glasses of 140 atoms in a cube were quenched on the learned potential PET-MAD-XS, which has no spin, with every mass set to 40 u. Each random packing was held at 4200 K for 4 ps, cooled to 1260 K at a fixed volume, in 20 ps, and then further at zero pressure. The learned potential PET-MAD relaxed its atoms, and PBEsol then relaxed those and its volume. That is a far faster quench than any real one, and a deposited film may be less dense, differently ordered, partly crystalline or of several phases.", "our tests": "We haven't tested the size of the glass's cell, or the speed of its quench.", "lab check": "This method missed its lab check on glasses. r²SCAN (or PBEsol, for one with moments) was off by a factor of 1.5 on average, where our limit for passing is 1.35, against the measured resistivities of 14 amorphous alloys of transition metals with Si, Al or N. It was too low for 12 of them, and sevenfold too low for the richest in Si. It also put two of Ti with Si in the wrong order, among three pairs that differ only in composition. All were of two elements, only one had N, and none had Cu, Ru, Rh, Ir, B, C, O or two transition metals.", "results": {"r²SCAN": {"the residual resistivity, in µΩ·cm": 124, "the same from each cell alone, µΩ·cm": [120, 123, 129], "the same from η of 0.2 to 0.6 eV, µΩ·cm": 122, "states at the Fermi level, per eV and atom": 0.69}, "PBEsol": {"the residual resistivity, in µΩ·cm": 119, "the same from each cell alone, µΩ·cm": [116, 118, 123], "the same from η of 0.2 to 0.6 eV, µΩ·cm": 118, "states at the Fermi level, per eV and atom": 0.74}, "LDA": {"the residual resistivity, in µΩ·cm": 118, "the same from each cell alone, µΩ·cm": [116, 117, 122], "the same from η of 0.2 to 0.6 eV, µΩ·cm": 117, "states at the Fermi level, per eV and atom": 0.74}}, "the methods' range, as % of their mean": 5, "each element's rough share of the states at the Fermi level within the atoms' spheres, in r²SCAN, %": {"Ru": 97, "B": 3}, "the relaxed cells, in PBEsol": {"density, g/cm³": 10.4, "shortest and typical distance from an atom of the first element to the nearest of the second, Å": {"B–B": [1.71, 1.92], "B–Ru": [2.01, 2.11], "Ru–Ru": [2.39, 2.59]}}, "the first cell": {"vectors, Å": [[11.562, 0.0, 0.0], [0.0, 11.562, 0.0], [0.0, 0.0, 11.562]], "atoms, Å": [["B", 1.22, 5.25, 4.3], ["B", 7.6, 8.43, 9.16], ["B", 7.32, 4.99, 0.17], ["B", 0.0, 7.37, 9.82], ["B", 8.53, 5.32, 8.9], ["B", 7.77, 7.89, 4.59], ["B", 2.89, 8.4, 3.86], ["B", 5.02, 1.81, 0.51], ["B", 2.62, 3.19, 2.06], ["B", 4.78, 5.32, 2.83], ["B", 3.77, 3.52, 5.75], ["B", 0.33, 8.7, 5.63], ["B", 1.63, 6.77, 1.38], ["B", 9.94, 4.31, 8.97], ["B", 8.39, 0.07, 10.5], ["B", 10.22, 7.53, 6.88], ["B", 5.15, 1.39, 8.59], ["B", 4.65, 8.45, 3.73], ["B", 11.04, 3.28, 2.02], ["B", 7.24, 3.04, 3.41], ["B", 10.63, 4.23, 6.12], ["B", 3.17, 9.19, 9.81], ["B", 8.39, 8.2, 10.8], ["B", 7.13, 5.35, 7.77], ["B", 11.35, 10.16, 8.75], ["B", 10.78, 11.52, 5.78], ["B", 7.52, 0.17, 0.52], ["B", 10.74, 6.35, 3.85], ["B", 11.11, 1.47, 1.83], ["B", 8.11, 10.55, 6.92], ["B", 2.96, 4.99, 8.53], ["B", 7.18, 10.13, 1.36], ["B", 11.17, 4.51, 0.69], ["B", 1.51, 1.43, 10.39], ["B", 11.5, 10.06, 0.38], ["B", 10.41, 11.39, 1.54], ["B", 4.45, 11.5, 3.25], ["B", 4.07, 7.07, 6.94], ["B", 10.83, 9.94, 4.71], ["B", 3.44, 2.82, 0.47], ["B", 1.96, 1.0, 7.29], ["B", 9.3, 1.11, 7.23], ["B", 1.5, 4.07, 7.82], ["B", 2.46, 0.09, 3.6], ["B", 1.36, 1.93, 8.67], ["B", 6.79, 3.9, 6.5], ["B", 2.7, 5.65, 10.17], ["B", 4.18, 9.54, 11.53], ["B", 2.83, 1.97, 6.14], ["Ru", 2.12, 11.38, 9.09], ["Ru", 2.67, 10.92, 11.48], ["Ru", 10.6, 0.19, 3.71], ["Ru", 8.44, 10.26, 4.84], ["Ru", 3.8, 10.17, 5.0], ["Ru", 8.43, 3.9, 5.03], ["Ru", 4.44, 6.42, 4.9], ["Ru", 1.76, 3.63, 9.95], ["Ru", 9.23, 10.18, 0.39], ["Ru", 1.31, 9.92, 4.0], ["Ru", 9.3, 5.59, 7.03], ["Ru", 8.16, 8.23, 6.75], ["Ru", 8.29, 8.77, 2.6], ["Ru", 9.25, 2.3, 3.1], ["Ru", 11.4, 0.51, 7.72], ["Ru", 4.69, 10.89, 9.61], ["Ru", 10.77, 4.28, 3.95], ["Ru", 0.23, 5.65, 8.56], ["Ru", 9.43, 1.41, 0.49], ["Ru", 3.57, 6.98, 2.39], ["Ru", 10.6, 6.37, 1.75], ["Ru", 2.62, 7.19, 8.71], ["Ru", 3.13, 7.48, 11.35], ["Ru", 1.07, 9.23, 10.2], ["Ru", 1.21, 0.82, 5.35], ["Ru", 8.16, 6.8, 0.97], ["Ru", 5.16, 8.19, 10.0], ["Ru", 8.12, 3.63, 10.29], ["Ru", 1.11, 2.4, 0.67], ["Ru", 0.86, 5.89, 11.2], ["Ru", 5.57, 2.02, 6.29], ["Ru", 8.65, 6.05, 3.49], ["Ru", 2.53, 5.47, 6.52], ["Ru", 9.03, 10.29, 9.05], ["Ru", 9.12, 4.07, 1.22], ["Ru", 7.25, 6.38, 10.05], ["Ru", 5.72, 8.63, 1.1], ["Ru", 6.0, 7.17, 7.86], ["Ru", 9.99, 8.06, 4.74], ["Ru", 6.18, 11.16, 5.83], ["Ru", 6.12, 10.1, 3.42], ["Ru", 10.29, 9.8, 6.81], ["Ru", 7.12, 2.16, 1.42], ["Ru", 3.95, 0.2, 7.19], ["Ru", 3.36, 2.87, 7.9], ["Ru", 9.39, 1.43, 9.34], ["Ru", 1.12, 3.52, 5.7], ["Ru", 7.27, 0.7, 7.95], ["Ru", 3.29, 4.87, 0.52], ["Ru", 1.15, 4.83, 2.16], ["Ru", 1.02, 2.3, 3.29], ["Ru", 7.98, 1.32, 5.43], ["Ru", 1.47, 8.88, 1.25], ["Ru", 5.82, 8.54, 5.64], ["Ru", 5.41, 6.25, 0.48], ["Ru", 2.33, 7.96, 5.85], ["Ru", 6.97, 6.06, 5.64], ["Ru", 0.99, 7.35, 3.38], ["Ru", 4.76, 5.43, 9.65], ["Ru", 6.26, 7.14, 3.16], ["Ru", 10.42, 2.11, 5.64], ["Ru", 5.01, 4.95, 7.04], ["Ru", 8.24, 11.55, 2.58], ["Ru", 11.2, 3.12, 7.93], ["Ru", 6.08, 1.28, 3.72], ["Ru", 6.11, 3.27, 8.71], ["Ru", 5.68, 4.03, 4.6], ["Ru", 10.75, 3.16, 10.62], ["Ru", 9.57, 7.54, 8.96], ["Ru", 10.8, 9.27, 2.45], ["Ru", 0.96, 11.43, 1.86], ["Ru", 6.5, 1.22, 10.44], ["Ru", 10.48, 8.05, 11.5], ["Ru", 1.68, 10.26, 6.77], ["Ru", 5.62, 3.68, 11.28], ["Ru", 3.08, 4.34, 3.95], ["Ru", 5.36, 11.28, 0.84], ["Ru", 3.25, 1.04, 1.76], ["Ru", 4.77, 3.16, 2.27], ["Ru", 3.73, 1.7, 10.29], ["Ru", 0.45, 8.17, 7.82], ["Ru", 3.67, 1.68, 4.33], ["Ru", 6.37, 9.75, 8.03], ["Ru", 9.84, 5.64, 10.69], ["Ru", 0.1, 6.22, 5.82], ["Ru", 6.79, 4.79, 2.23], ["Ru", 6.95, 9.95, 10.66], ["Ru", 3.6, 9.83, 2.26], ["Ru", 3.94, 9.19, 7.63], ["Ru", 8.49, 3.1, 7.53], ["Ru", 11.39, 0.1, 10.54]]}, "run_times": ["melting and quenching, on the learned potential PET-MAD-XS, 3 runs (140 atoms): 757 to 784 s each on 4 vCPUs (Intel Xeon).", "relaxations with the learned potential PET-MAD, and not DFT, 3 runs (140 atoms): 23 to 38 s each on 4 vCPUs (Intel Xeon).", "PBEsol relaxation, in VASP, 4 runs (140 atoms): 1,364 to 2,404 s each on 32 vCPUs (AMD EPYC, Intel Xeon).", "r²SCAN single point with optical matrix elements, in VASP, 3 runs (140 atoms): 787 to 1,220 s each on 32 vCPUs (AMD EPYC, Intel Xeon).", "PBEsol single point with optical matrix elements, in VASP, 3 runs (140 atoms): 401 to 821 s each on 32 vCPUs (AMD EPYC, Intel Xeon).", "LDA single point with optical matrix elements, in VASP, 3 runs (140 atoms): 515 to 629 s each on 32 vCPUs (AMD EPYC, Intel Xeon)."]}